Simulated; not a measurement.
{"formula": "RbGdSe2", "space_group": "R-3m", "property": "magnetic ground state among collinear orders", "method": {"name": "r²SCAN+rVV10", "program": "dft", "known_error": "On compounds whose moments are Gd's in our tests, it told rightly whether a magnet has a net moment or is an antiferromagnet in 74 of 88, and gave a net moment to 14 of the 68 antiferromagnets. Its competing phases and elements may have used one too. Put on one zero, their energies agreed within 0.13 meV per atom in nine of ten, but about one magnetic run in fifty ended in another state."}, "notes": ["The moments are spins alone, and a site's is that within a sphere whose radius is about 0.4 of its atom's shortest bond.", "The gap in r²SCAN+rVV10 is typically 20 to 30% too narrow, by our tests.", "The nearest spins form triangles, whose three spins can't all be opposed. So a non-collinear order, which this search leaves out, may be lower."], "caution": "Some of these results are doubtful; see the notes after them.", "structure": {"cell": {"a": 4.242, "c": 23.685}, "sites": [["Rb", "3a", 0, 0, 0], ["Gd", "3b", 0, 0, 0.5], ["Se", "6c", 0, 0, 0.233]], "relaxed_in": "r²SCAN+rVV10", "starting_structure": "a measured one from the Crystallography Open Database"}, "values": {"magnetic_order": "antiferromagnetic", "kind_of_order_is_decided_in_this_method": true, "net_moment_μB_per_formula_unit": 0.0, "site_moments_μB": {"Gd": [6.99, -6.99]}, "list_of_orders": [{"order": "spins opposed in 2/3 of the Gd–Gd pairs at 4.24 Å, 1/3 at 7.35 Å and 1/3 at 8.27 Å", "energy_meV_per_magnetic_atom": -1.8}, {"order": "the ground state's order (spins opposed in 2/3 of the Gd–Gd pairs at 4.24 Å, 2/3 at 7.35 Å and 1/3 at 8.27 Å)", "energy_meV_per_magnetic_atom": -1.8}, {"order": "spins opposed in 2/3 of the Gd–Gd pairs at 4.24 Å, 2/3 at 7.35 Å and 2/3 at 8.27 Å", "energy_meV_per_magnetic_atom": -1.8}, {"order": "spins opposed in none of the Gd–Gd pairs at 4.24 Å, none at 7.35 Å and all at 8.27 Å", "energy_meV_per_magnetic_atom": 0.0}, {"order": "parallel spins", "energy_meV_per_magnetic_atom": 0}]}, "ground_state": {"method": "r²SCAN+rVV10", "program": "dft", "energy_above_hull_meV_per_atom": 0}, "notes_on_the_results": {"notes": ["By their coarse meshes of k-points, the list's energies can be several meV off.", "Spins are opposed in 2/3 of the Gd–Gd pairs at 4.24 Å. The spins form alternating (101) layers, 3.6 Å apart.", "This is the lowest state found from five collinear starts. The list's distances and energies, per Gd, are from rougher runs with fewer k-points, on the structure relaxed from parallel spins. With the full k-points, and relaxed only where that promised a gain, this state lies 1.7 meV per Gd below parallel spins. Relaxing this order promised next to no gain, so its structure is the one to which the parallel start relaxed."]}}